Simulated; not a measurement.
{"formula": "Ag4Cl3F2", "space_group": "C2/c", "property": "electric field gradients and quadrupole couplings", "method": {"name": "r²SCAN", "program": "dft", "known_error": "In our tests on 74 crystals, 83 quadrupole couplings of various elements lay typically 10% from the measured ones, and within 25% four times in five, though small ones can be far off."}, "notes": ["The gradients are for atoms at rest. Vzz is the tensor's principal value of largest size. A coupling is the size of eQVzz/h, for the isotope's tabulated quadrupole moment Q (Stone, IAEA, INDC(NDS)-0833, 2021). A site's number counts its element's sites in the structure's order."], "caution": "Some of these results are doubtful; see the notes after them.", "values": {"sites": {"Ag1": {"Vzz_1e21_V_per_m2": 4.57, "asymmetry": 0.71}, "Ag2": {"Vzz_1e21_V_per_m2": -4.37, "asymmetry": 0.53}, "Cl1": {"Vzz_1e21_V_per_m2": 18.8, "asymmetry": 0.85, "Vzz_axis": "at 15° to its shortest bond (to Ag)", "isotope": "35Cl", "quadrupole_coupling_size_MHz": 37.2, "highest_NQR_line_MHz": 20.7}, "Cl2": {"Vzz_1e21_V_per_m2": -4.09, "asymmetry": 0.36, "Vzz_axis": "at 86° to its shortest bond (to Ag)", "isotope": "35Cl", "quadrupole_coupling_size_MHz": 8.09, "highest_NQR_line_MHz": 4.13}, "F": {"Vzz_1e21_V_per_m2": 9.63, "asymmetry": 0.23}}}, "structure": {"cell": {"a": 13.141, "b": 7.506, "c": 7.748, "beta": 103.45}, "sites": [["Ag", "8f", 0.1027, 0.169, 0.366], ["Ag", "8f", 0.1867, 0.4496, 0.8664], ["Cl", "4e", 0, 0.4637, 0.25], ["Cl", "8f", 0.1227, 0.1311, 0.0211], ["F", "8f", 0.1963, 0.3659, 0.5986]], "relaxed_in": "r²SCAN", "starting_structure": "a calculated one from the Alexandria database"}, "ground_state": {"method": "r²SCAN", "program": "dft", "energy_above_hull_meV_per_atom": 36, "magnetic_order": "none"}, "notes_on_the_results": {"notes": ["By Löwdin's projections, Cl1's p orbital along the axis of Vzz holds 1.65 electrons, and the two across it 1.91 each on average; Cl2's p orbital along the axis of Vzz holds 1.90 electrons, and the two across it 1.83 each on average. These counts move charge from anions to cations, so they compare only between sites with like neighbours, and to about 0.03 electron. In our tests such counts followed large changes of a gradient, but not always those of about 10%.", "At Ag1, Ag2 and F, a coarser mesh of k-points may change the gradient by up to a quarter, or by 0.04 × 10²¹ V/m² where it is small.", "Where the asymmetry is near 1, Vzz's sign and axis say little.", "The remaining notes are on the crystal's structure and ground state.", "By the formula's charges, there are holes on its Ag or its anions, which r²SCAN may spread too far. So the real crystal may have moments or a gap, as most other salts with such holes do in our calculations."]}, "run_times": {"this_property": ["r²SCAN single point with electric field gradients, 2 runs (18 atoms): 21 s (288 k-points) and 51 s (540 k-points) on 16 vCPUs (Intel Xeon).", "r²SCAN single point (18 atoms, 288 k-points): 49 s on 16 vCPUs (Intel Xeon).", "Together these used 32 vCPU-minutes."]}}